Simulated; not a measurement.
{"material": "amorphous In₄₀Zn₂₉Ga₁₆Mg₁₅ oxide", "family": "amorphous oxide semiconductors", "design": {"base": "In", "second": "Mg", "second_percent": 15, "third": "Zn", "third_percent": 29, "fourth": "Ga", "fourth_percent": 16}, "nominal_atomic_percent": {"Ga": 7.02, "In": 17.54, "Mg": 6.58, "O": 56.14, "Zn": 12.72}, "method": "One cell of this glass, which learned potentials quenched from the melt and DFT then relaxed. One cell's values scatter about the glass's. Springs kept the hot anions from pairing. So fast a quench leaves more disorder than a real glass has, and the composition may really crystallise or unmix. VASP then calculated the cells in r²SCAN+rVV10 at one k-point, without spin. A cell counts as relaxed if no force is over 0.15 eV/Å. A learned potential proposes how the ions follow a strain or a field, and directions in which it slides are pinned. That can leave one cell's modulus a fifth too high. The moduli are Voigt's averages, an upper bound. Neighbours are counted within 1.32 times the cation's usual distance to its three nearest anions, and their means are over the cations. The mean bond length averages each kind of bond's median. The formation energy is from the elements' crystals and molecules, whose runs had their own cutoff and k-meshes, with no correction. The electrons' responses are plain r²SCAN's. ε∞ is from our DFT code, by perturbation theory on a 3×3×3 mesh, with the cells as VASP had relaxed them. The ions' part of κ is VASP's, with Born charges from a finite field at one k-point. The spectrum is VASP's, of independent electrons on a 3×3×3 mesh, with the empty bands raised by HSE06's shift. Tauc's line is fitted where α is 30,000 to 200,000 per cm, and no gap is given where it ends well below the cells' lowest transitions. The index is at 633 nm, from our DFT code's ε∞, with that spectrum's dispersion.", "check_against_measurements": {"summary": "Against measurements on dense films and bulk glasses of oxides and oxynitrides, this method's mean error, and its root-mean-square error in a change, were: density 1% low and 5% (45 cases); Young's modulus 18% low and 21% (29 cases); index 1% high and 3% (34 cases); dielectric constant κ 3% low and 37% (76 cases); Tauc gap 13% low and 23% (31 cases, and 1 with no value). Over amorphous materials of all sorts, they were 1% high and 2% for 50 bond lengths, and 1% high and 13% for 53 coordination numbers. No formation energy or thermal conductivity was compared. Those cases had ε∞ from VASP's finite field at one k-point, so the index and κ with our DFT code's ε∞ haven't been compared with measurements.", "properties": {"density": {"bar": "met", "least_change_taken_as_resolved": "12%"}, "Young's modulus": {"bar": "missed, with an error in a change of 21% (23% among films), against a bar of 11% and 64% for predicting no change", "least_change_taken_as_resolved": "26%"}, "refractive index": {"bar": "missed, with an error in a change of 4.1% among films, against a bar of 3.5% and 19% for predicting no change", "least_change_taken_as_resolved": "7%"}, "dielectric constant κ": {"bar": "missed, with an error in a change of 37% (45% among films), against a bar of 15% and 90% for predicting no change", "least_change_taken_as_resolved": "57%"}, "mean bond length": {"bar": "missed, with an error in a change of 2.7% among films, against a bar of 2% and 22% for predicting no change", "least_change_taken_as_resolved": "4%"}, "mean coordination number": {"bar": "missed, with an error in a change of 13% (15% among films), against a bar of 10% and 69% for predicting no change", "least_change_taken_as_resolved": "17%"}}}, "atoms_in_the_cell": {"Ga": 7, "In": 17, "Mg": 6, "O": 54, "Zn": 12}, "density_g_per_cm3": 5.964, "youngs_modulus_gpa": 107.526, "mean_coordination": 4.905, "mean_bond_length_angstrom": 2.055, "formation_energy_ev_per_atom": -1.894, "static_dielectric_constant": 14.555, "refractive_index": 2.104, "bulk_modulus_gpa": 110.57, "shear_modulus_gpa": 40.184, "electronic_dielectric_constant": 4.193, "hse06_gap_between_levels_at_gamma_ev": 2.35, "failures": [], "structure_from_the_learned_potential": {"cubic_cell_side_angstrom": 10.59, "positions_angstrom": {"Ga": [[0.381, 1.81, 9.076], [10.364, 7.462, 4.118], [1.643, 4.333, 4.146], [6.064, 4.316, 5.068], [1.684, 7.485, 1.802], [1.653, 3.103, 1.048], [7.305, 4.055, 0.307]], "In": [[4.385, 5.245, 2.368], [7.618, 3.706, 7.618], [5.217, 5.979, 8.382], [5.61, 8.101, 5.41], [6.19, 0.348, 0.327], [7.725, 8.497, 8.345], [9.866, 5.067, 2.072], [0.41, 4.475, 7.089], [8.271, 9.881, 2.8], [0.161, 7.978, 7.534], [1.379, 10.585, 2.34], [2.971, 10.479, 10.19], [5.288, 0.519, 7.75], [4.572, 3.361, 10.262], [9.802, 2.329, 3.914], [3.487, 3.573, 7.028], [2.661, 6.855, 5.355]], "Mg": [[9.987, 5.911, 9.643], [9.365, 1.916, 0.887], [4.793, 7.674, 0.397], [8.599, 5.983, 5.9], [3.902, 1.917, 4.254], [6.802, 2.551, 2.65]], "O": [[7.652, 2.265, 10.492], [7.397, 7.483, 6.452], [9.106, 5.134, 7.855], [6.06, 6.468, 1.415], [4.614, 9.609, 0.892], [4.384, 7.049, 6.758], [6.399, 8.666, 3.487], [1.574, 2.875, 7.818], [5.43, 4.39, 6.786], [6.925, 10.275, 9.094], [0.621, 6.251, 0.848], [9.792, 0.563, 10.092], [8.573, 0.967, 4.894], [0.73, 3.561, 2.594], [1.082, 8.604, 3.263], [8.583, 5.376, 0.38], [9.308, 9.605, 7.254], [6.369, 4.375, 9.319], [3.728, 8.426, 4.493], [3.008, 4.334, 0.773], [3.473, 7.108, 1.866], [1.517, 0.37, 8.717], [9.545, 7.834, 9.267], [3.665, 4.527, 8.828], [1.928, 8.471, 6.584], [6.248, 10.071, 6.073], [3.627, 7.083, 9.55], [6.404, 7.384, 9.464], [8.501, 8.778, 1.047], [4.691, 1.401, 9.793], [8.94, 6.321, 3.467], [3.979, 9.784, 8.49], [7.83, 4.237, 5.535], [0.201, 3.103, 10.476], [6.879, 0.695, 2.205], [1.356, 6.158, 3.687], [1.011, 0.593, 5.436], [9.238, 8.917, 4.303], [0.997, 6.052, 8.468], [5.809, 2.587, 4.323], [0.175, 3.667, 5.127], [2.301, 4.916, 5.955], [2.271, 1.383, 0.989], [3.856, 1.624, 6.329], [10.038, 0.781, 2.435], [5.769, 3.702, 1.42], [6.844, 1.841, 7.386], [3.185, 0.231, 3.478], [1.453, 9.152, 0.686], [3.349, 3.756, 3.668], [10.384, 6.762, 5.868], [9.578, 2.118, 7.775], [8.61, 3.28, 2.363], [5.614, 5.79, 4.084]], "Zn": [[4.485, 9.277, 2.842], [7.043, 6.84, 3.063], [9.929, 0.715, 6.403], [8.276, 1.087, 8.867], [10.097, 9.304, 10.559], [6.808, 1.372, 5.479], [2.089, 0.987, 6.998], [3.269, 8.148, 7.993], [7.626, 7.174, 0.449], [2.324, 5.687, 9.88], [8.106, 9.382, 5.709], [2.213, 9.728, 4.921]]}}, "structure_relaxed_by_dft": {"cubic_cell_side_angstrom": 10.564, "positions_angstrom": {"Ga": [[0.38, 1.805, 9.057], [10.348, 7.441, 4.113], [1.641, 4.321, 4.14], [6.05, 4.311, 5.055], [1.693, 7.462, 1.797], [1.653, 3.1, 1.046], [7.286, 4.049, 0.314]], "In": [[4.381, 5.237, 2.364], [7.611, 3.688, 7.611], [5.198, 5.964, 8.364], [5.6, 8.065, 5.391], [6.185, 0.344, 0.329], [7.701, 8.469, 8.327], [9.848, 5.049, 2.066], [0.409, 4.478, 7.07], [8.253, 9.87, 2.816], [0.153, 7.962, 7.523], [1.37, 10.561, 2.336], [2.967, 10.441, 10.161], [5.264, 0.514, 7.733], [4.56, 3.353, 10.238], [9.79, 2.311, 3.911], [3.483, 3.564, 7.012], [2.661, 6.848, 5.338]], "Mg": [[9.964, 5.891, 9.618], [9.331, 1.91, 0.881], [4.801, 7.658, 0.39], [8.582, 5.96, 5.872], [3.895, 1.908, 4.243], [6.783, 2.548, 2.649]], "O": [[7.626, 2.249, 10.459], [7.377, 7.445, 6.446], [9.085, 5.127, 7.847], [6.056, 6.438, 1.411], [4.608, 9.585, 0.884], [4.369, 7.026, 6.74], [6.402, 8.653, 3.484], [1.572, 2.869, 7.795], [5.421, 4.375, 6.777], [6.9, 10.24, 9.071], [0.635, 6.219, 0.833], [9.764, 0.567, 10.064], [8.54, 0.946, 4.865], [0.727, 3.535, 2.599], [1.091, 8.596, 3.259], [8.573, 5.368, 0.385], [9.282, 9.587, 7.244], [6.356, 4.372, 9.294], [3.723, 8.409, 4.475], [3.009, 4.336, 0.788], [3.489, 7.103, 1.869], [1.51, 0.355, 8.683], [9.513, 7.812, 9.26], [3.643, 4.514, 8.813], [1.905, 8.467, 6.553], [6.217, 10.037, 6.064], [3.618, 7.063, 9.538], [6.382, 7.364, 9.448], [8.479, 8.774, 1.059], [4.672, 1.392, 9.763], [8.92, 6.291, 3.468], [3.975, 9.741, 8.473], [7.826, 4.208, 5.519], [0.19, 3.118, 10.45], [6.864, 0.699, 2.208], [1.354, 6.146, 3.658], [0.99, 0.628, 5.374], [9.224, 8.892, 4.306], [0.996, 6.057, 8.443], [5.787, 2.582, 4.314], [0.158, 3.67, 5.121], [2.304, 4.912, 5.934], [2.258, 1.373, 0.969], [3.84, 1.606, 6.306], [10.007, 0.778, 2.42], [5.749, 3.69, 1.43], [6.819, 1.833, 7.371], [3.179, 0.245, 3.455], [1.458, 9.127, 0.674], [3.348, 3.743, 3.653], [10.372, 6.728, 5.865], [9.548, 2.129, 7.749], [8.59, 3.268, 2.352], [5.594, 5.802, 4.09]], "Zn": [[4.48, 9.253, 2.829], [7.042, 6.828, 3.051], [9.897, 0.715, 6.386], [8.252, 1.065, 8.823], [10.081, 9.283, 10.54], [6.782, 1.364, 5.465], [2.057, 0.999, 6.962], [3.233, 8.117, 7.978], [7.625, 7.163, 0.446], [2.303, 5.679, 9.873], [8.076, 9.366, 5.698], [2.222, 9.719, 4.913]]}}, "run_times": ["r²SCAN response to a field in our DFT code, 4 runs (96 to 100 atoms): 27 to 28 s each on one H100."]}